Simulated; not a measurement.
{"formula": "In2AlMoO6", "space_group": "R3", "property": "spontaneous polarisation and its reversal", "method": {"name": "r²SCAN+U (U = 2.7 eV on Mo), by the Berry phase along a path from a relaxed non-polar structure, at 0 K", "program": "Our DFT code, with our own scripts for that structure, the path, the branch and the barrier", "known_error": "In our tests on 22 ferroelectric phases, the polarisation at 0 K was typically 28% from the one measured at finite temperature and usually too high, by half or more in all five with barriers under 5 meV per atom. At worst it was 6.6 times the measured one in SrBi₂Ta₂O₉ and 3.5 times in Sn₂P₂S₆, or 1.9 and 2.3 times other published values, which we took up only after seeing those misses. No measurement tests the barrier or the field."}, "notes": ["The polarisation is the change from the reference, a non-polar structure halfway to the reversed crystal, on the one branch that the Berry phase follows over 10 points of a path from there to the crystal, which are interpolated and not relaxed. It is the charge that this route carries, and one that moves other atoms, or turns whole molecules, can give another size or the opposite sign.", "The reference was relaxed with its symmetry held, and is given with its own axes, origin and order of sites.", "The shifts of the crystal's sites run from the reference to the crystal, and are measured from the mean of the O atoms.", "The ideal field comes from the path's steepest slope of the energy against the polarisation, with the whole crystal turning over at once. Real crystals switch at far lower fields, by moving the walls between domains, if they don't break down first.", "The search went on to far references, which take a large shear, or a shift of over 1.2 Å for some atom or 0.56 Å as a root mean square.", "Of two far references that were found, DFT was given only the one that a learned potential, PET-OMat, chose after relaxing each itself. No value here is the potential's.", "References were sought only in the cell of the crystal's magnetic order. An antipolar order that needs a larger cell wasn't tried, and could lie far lower, even below the crystal.", "The remaining notes are on the crystal's structure and ground state.", "In r²SCAN+U, our DFT code puts Mo₂O₃, of which our lists have no measured sample, 0.2 eV per Mo below a mixture of Mo and MoO₂, with the metal at its fitted energy. VASP, whose U acts on other orbitals, puts it 0.1 eV above. So the energy of a reaction in which trivalent Mo changes its valence is unsure by a few tenths of an eV per Mo, which can bear on the energy above the hull.", "The gap in r²SCAN+U may be too narrow, but a U on Mo or W can also open a gap in a crystal that is really a metal.", "r²SCAN+U can choose the wrong magnetic order, or give one to a crystal that really has none."], "caution": "Some of these results are doubtful; see the notes after them.", "structure": {"cell": {"a": 5.308, "c": 13.938}, "sites": [["In", "3a", 0, 0, 0], ["In", "3a", 0, 0, 0.4982], ["Al", "3a", 0, 0, 0.7118], ["Mo", "3a", 0, 0, 0.2131], ["O", "9b", 0.0024, 0.3778, 0.4466], ["O", "9b", 0.061, 0.6882, 0.2873]], "relaxed_in": "r²SCAN+U (U = 2.7 eV on Mo)", "starting_structure": "a calculated one from the Alexandria database"}, "values": {"spontaneous_polarisation_μC_per_cm2": 75.1, "switching_barrier_upper_bound_meV_per_atom": 61.3, "polar_well_depth_upper_bound_meV_per_atom": 35.4, "ideal_switching_field_upper_bound_MV_per_cm": 34.9, "its_components_along_the_axes_μC_per_cm2": {"c": 75.1}, "quanta_between_branches_μC_per_cm2": {"c": 197}, "shifts_along_the_polarisation_Å": {"In1": 1.1, "In2": 0.26, "Al": 0.16, "Mo": 0.18, "O1": -0.08, "O2": 0.08}, "reference_band_gap_eV": 1.41, "reference_energy_above_the_crystal_meV_per_atom": 35.4, "reference_structure": {"space_group": "R-3", "cell": {"a": 5.412, "c": 13.354}, "sites": [["In", "6c", 0, 0, 0.221], ["Al", "3a", 0, 0, 0], ["Mo", "3b", 0, 0, 0.5], ["O", "18f", 0.0291, 0.2989, 0.0853]]}}, "ground_state": {"method": "r²SCAN+U", "program": "our DFT code", "energy_above_hull_meV_per_atom": 61, "magnetic_order": "antiferromagnetic"}, "notes_on_the_results": {"notes": ["The path has a hump, 50% of the way from the crystal to the reference. It may be far smaller or absent on a better path, and another route could be easier. Without the hump, the barrier would be the reference's own height.", "The path has a gap at every point that was calculated.", "A far one, in space group P-1, lies 342 meV per atom above the crystal. It gives no polarisation, since the moments change on the way to it."]}, "run_times": {"this_property": ["Our DFT code, r²SCAN+U relaxation, 3 runs (20 atoms, 48 k-points, spin-polarised): from 13 s (2 steps) to 37 s (14 steps) on 16 vCPUs (AMD EPYC), summing to 71 s.", "Our DFT code, r²SCAN+U single point, 2 runs (20 atoms, spin-polarised): 23 s (168 k-points) and 30 s (196 k-points) on 16 vCPUs (AMD EPYC).", "Our DFT code, r²SCAN+U single point with band energies, 5 runs (20 atoms, spin-polarised): from 20 s (196 k-points, bands at 14 k-points) to 32 s (196 k-points, bands at 133 k-points) on 16 vCPUs (AMD EPYC), summing to 2.1 min.", "Our DFT code, r²SCAN+U single point with Berry-phase polarisation, 22 runs (20 atoms, 90 k-points, spin-polarised): 13 to 22 s each on 16 vCPUs (AMD EPYC), summing to 6.6 min.", "The learned potential PET-OMat, screening of polarisation-switching paths (20 atoms, 2 paths): 21 s on 4 vCPUs (AMD EPYC).", "Together these used 2.9 vCPU-hours."]}}